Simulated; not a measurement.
{"formula": "Al8SbAs7", "space_group": "F-43m", "property": "a dopant's or impurity's charge states, levels and formation energy", "of": {"defect": "interstitial Ti"}, "series": ["Guests between the atoms in Al8SbAs7 (F-43m)", "Ti between the atoms in different crystals"], "results": {"r²SCAN": {"method": {"name": "r²SCAN supercell at one k-point, searched from several starting structures in PBEsol, corrected for its size, and set against HSE06's band edges, with the energies of the states that are stable or nearly so from a larger supercell of 128 atoms at four k-points", "program": "VASP 6.6.1 for the supercells and the alignment of the band edges, and our DFT code for the host's permittivities, gap in HSE06 and competing phases, with our own scripts for the search, the relaxations and the size correction", "known_error": "As it's run here, against 10 measured levels of interstitials (all in Si or Ge), this method was 0.08 eV off on average, or 7% of the gap (18% at worst), where guessing mid-gap is 27% off. Any that it didn't find in the gap (2) count as at its edge. That passed our mark. The tests of the method as it's run here weren't blind: the calculation, and our rules for which values count, were refined after results on those cases had been seen, though nothing was fitted to them. Formation energies were checked only for 8 interstitial 3d metals in Si, and were 0.43 eV (16%) from measured ones on average, and mostly too low.", "formation_energies": "They are VASP's, all lowered by 0.05 eV, which is our DFT code's difference from it on single points at a charge of +1, each with its own elements. That is because VASP's PAW files here are lighter."}, "values": {"host_band_gap_in_HSE06_eV": 1.65, "stable_charges": [2, 1, 0], "further_charges_may_be_stable": true, "transition_levels": [{"charges": "+2/+1", "above_valence_band_eV": 0.56, "below_conduction_band_eV": 1.09}, {"charges": "+1/0", "above_valence_band_eV": null, "below_conduction_band_eV": null}], "formation_energy_with_fermi_level_at_valence_band_top_eV": {"+4": 1.19, "+3": 1.05, "+2": 0.74, "+1": 1.3, "0": null}, "formation_energy_with_fermi_level_in_mid_gap_eV": 2.13, "growth_for_these_energies": {"favours_the_defect": "most", "chemical_potentials_from_elements_at_0_K_eV": {"Ti": -1.11}, "in_equilibrium_with": ["the phases into which the crystal would decompose, in its place", "solid TiAl₃", "solid AlAs from the Materials Project", "solid TiAs from the Materials Project"]}, "unpaired_electrons": {"+2": 2, "+1": 3}, "capture_of_a_carrier": {"check_of_the_relaxation_energy": {"method": "r²SCAN in VASP, on its own structures, corrected for each cell's size", "in_the_first_supercell_at_one_k_point_eV": 0.11, "in_128_atoms_with_four_k_points_eV": 0.13}, "charge_before": 2, "captures": "electron", "zero_phonon_line_eV": 1.09, "relaxation_energy_eV": 0.11, "mean_phonon_energy_meV": null, "huang_rhys_factor": null, "classical_barrier_to_nonradiative_capture_eV": null, "emission_peak_if_radiative_eV": 0.98, "emission_width_at_300_K_eV": 0.18}}, "bader_charges": {"method": "Bader's partition of r²SCAN's density in our DFT code, on VASP's structures and spins, in units of e. They are usually much smaller than formal charges.", "by_the_cell's_charge": {"+2": {"guest": 1.15, "nearest_neighbours": [{"element": "Al", "count": 4, "mean_charge": 1.99, "in_the_perfect_crystal": 2.08}, {"element": "Sb", "count": 1, "mean_charge": -1.84, "in_the_perfect_crystal": -1.97}, {"element": "As", "count": 5, "mean_charge": -2.04, "in_the_perfect_crystal": -2.09}]}, "+1": {"guest": 0.93, "nearest_neighbours": [{"element": "Al", "count": 4, "mean_charge": 1.97, "in_the_perfect_crystal": 2.08}, {"element": "Sb", "count": 1, "mean_charge": -1.94, "in_the_perfect_crystal": -1.97}, {"element": "As", "count": 5, "mean_charge": -2.07, "in_the_perfect_crystal": -2.09}]}}}, "second_code": {"method": "Our DFT code repeated the stable states in r²SCAN as single points on VASP's structures and spins, with its own PAW files and its own energies of the elements. It then searched each for a lower electronic state, with the spin free and the atoms held. The structures, the band edges, any change in a larger supercell and any hydrogen-like estimate are taken from the first calculation, so those aren't checked.", "levels_above_valence_band": {"(+2/+1)": {"VASP_eV": 0.56, "dft_eV": 0.56, "difference_as_percent_of_the_gap": 0.3}}, "formation_energy_from_the_elements_in_mid_gap": {"VASP_eV": 1.06, "dft_eV": 1.01, "difference_as_percent": -4.5}, "search_by_charge": {"+2": "It found no state more than 0.05 eV lower.", "+1": "It found no state more than 0.05 eV lower."}}}, "HSE06": {"method": {"name": "HSE06 supercell at one k-point, with the atoms relaxed from where r²SCAN left them after a search in PBEsol, and corrected for its size, with r²SCAN's changes of energy in a larger supercell of 128 atoms at four k-points", "program": "Our DFT code, after the semilocal runs in VASP 6.6.1, with our own scripts for the search, the relaxations and the size correction", "known_error": "As it's run here, against 9 measured levels of interstitials (all in Si or Ge), this method was 0.13 eV off on average, or 12% of the gap (28% at worst), where guessing mid-gap is 26% off. Any that it didn't find in the gap (2) count as at its edge. That missed our pass mark, since it lacked over a fifth of the levels. It gave no value for 1 more. The tests of the method as it's run here weren't blind: the calculation, and our rules for which values count, were refined after results on those cases had been seen, though nothing was fitted to them."}, "values": {"host_band_gap_eV": 1.66, "stable_charges": [2, 1, 0], "further_charges_may_be_stable": true, "transition_levels": [{"charges": "+2/+1", "above_valence_band_eV": 0.59, "below_conduction_band_eV": 1.07}, {"charges": "+1/0", "above_valence_band_eV": null, "below_conduction_band_eV": null}], "capture_of_a_carrier": {"check_of_the_relaxation_energy": {"method": "r²SCAN in VASP, on its own structures, corrected for each cell's size", "in_the_first_supercell_at_one_k_point_eV": 0.11, "in_128_atoms_with_four_k_points_eV": 0.13}, "charge_before": 2, "captures": "electron", "zero_phonon_line_eV": 1.07, "relaxation_energy_eV": 0.13, "mean_phonon_energy_meV": 40, "huang_rhys_factor": 3.3, "classical_barrier_to_nonradiative_capture_eV": 1.68, "emission_peak_if_radiative_eV": 0.94, "emission_width_at_300_K_eV": 0.21}}, "second_code": {"method": "For a random sample, VASP repeated this study in HSE06 with its own PAW files, from the same structures of r²SCAN's, which it relaxed. It shares the host's gap, the step from the supercell's k-point to the valence-band top, the permittivity and r²SCAN's changes in a larger supercell. It tried only the spins that r²SCAN had, and made no search for a lower state.", "levels_above_valence_band": {"(+2/+1)": {"dft_eV": 0.59, "VASP_eV": 0.58, "difference_as_percent_of_the_gap": -0.7}}}}, "DD-RSH-CAM": {"method": {"name": "DD-RSH-CAM supercell at one k-point, with the atoms relaxed from where r²SCAN left them after a search in PBEsol, and corrected for its size, with r²SCAN's changes of energy in a larger supercell of 128 atoms at four k-points", "program": "Our DFT code, after the semilocal runs in VASP 6.6.1, with our own scripts for the search, the relaxations and the size correction", "known_error": "As it's run here, against 9 measured levels of interstitials (all in Si or Ge), this method was 0.23 eV off on average, or 20% of the gap (54% at worst), and mostly too high, where guessing mid-gap is 26% off. Any that it didn't find in the gap (2) count as at its edge. That missed our pass mark, since it lacked over a fifth of the levels. It gave no value for 1 more. The tests of the method as it's run here weren't blind: the calculation, and our rules for which values count, were refined after results on those cases had been seen, though nothing was fitted to them."}, "values": {"host_band_gap_eV": 1.78, "stable_charges": [2, 1, 0], "further_charges_may_be_stable": true, "transition_levels": [{"charges": "+2/+1", "above_valence_band_eV": 0.78, "below_conduction_band_eV": 1.0}, {"charges": "+1/0", "above_valence_band_eV": null, "below_conduction_band_eV": null}], "capture_of_a_carrier": {"check_of_the_relaxation_energy": {"method": "r²SCAN in VASP, on its own structures, corrected for each cell's size", "in_the_first_supercell_at_one_k_point_eV": 0.11, "in_128_atoms_with_four_k_points_eV": 0.13}, "charge_before": 2, "captures": "electron", "zero_phonon_line_eV": 1.0, "relaxation_energy_eV": 0.14, "mean_phonon_energy_meV": 41, "huang_rhys_factor": 3.4, "classical_barrier_to_nonradiative_capture_eV": 1.37, "emission_peak_if_radiative_eV": 0.87, "emission_width_at_300_K_eV": 0.22}}, "second_code": {"method": "For a random sample, VASP repeated this study in DD-RSH-CAM with its own PAW files, from the same structures of r²SCAN's, which it relaxed. It shares the host's gap, the step from the supercell's k-point to the valence-band top, the permittivity and r²SCAN's changes in a larger supercell. It tried only the spins that r²SCAN had, and made no search for a lower state.", "levels_above_valence_band": {"(+2/+1)": {"dft_eV": 0.78, "VASP_eV": 0.81, "difference_as_percent_of_the_gap": 1.7}}}}}, "agreement": "The functionals r²SCAN, HSE06 and DD-RSH-CAM agree that this defect can turn positive (a donor level), and that it is stable at a charge of +2, +1 and 0. A level counts here however deep it is, and needn't dope the crystal. Further charges may be stable in each. The one level that can be compared is (+2/+1): r²SCAN, HSE06 and DD-RSH-CAM put it 34%, 36% and 44% of the way up their gaps, and differ by 10% of the gap. Levels that aren't settled in r²SCAN, HSE06 and DD-RSH-CAM are left out of this comparison, and may differ more. These results aren't independent: the hybrids start from r²SCAN's structures and spins, or from each other's, and try no other charge, and r²SCAN takes HSE06's band edges.", "formation_energy_from_the_elements_in_mid_gap": {"about": "The guest comes from its element at 0 K, and any atom that it replaces returns to its own, so no compound limits their chemical potentials. The Fermi level is in the middle of HSE06's gap, and each method has its own lowest charge there. The elements have r²SCAN's structures and magnetic orders in each method, but for weak moments and moves worth under 0.05 eV, and any change that r²SCAN found in a larger supercell is added in each. Unless it's noted otherwise, the r²SCAN and rev-vdW-DF2 values are VASP's, shifted by our DFT code's difference from it on single points in r²SCAN. The HSE06 value comes from the same code and supercells as its levels, with no dispersion forces. The rev-vdW-DF2 value comes from single points in VASP on r²SCAN's structures and spins, at each charge within 0.5 eV of the lowest in r²SCAN. HSE06's and rev-vdW-DF2's formation energies haven't been checked against measurements.", "r²SCAN": {"program": "VASP, shifted towards our DFT code", "charge": 1, "energy_eV": 1.01}, "HSE06": {"no_value": "It isn't settled in this method."}, "rev-vdW-DF2": {"program": "VASP, shifted towards our DFT code", "charge": 1, "energy_eV": 1.4}, "agreement": {"on_the_sign": "they agree", "spread_eV": 0.39, "spread_as_percent_of_the_mean_size": 32}}, "explaining_quantities": {"about": "These are for the first supercell, and the charges that came out stable, except those whose energy is only an estimate. Each functional relaxes from the last one's structure, and stops once it's predicted to gain under 8 meV more (16 in r²SCAN, after its first step), so distances may be a few hundredths of an Å off its own minimum, or still the last one's. One k-point can split bonds that should be equal, by as much as 6% for a soft centre in a narrow gap, and so a splitting of that size doesn't show a real distortion. A guest's move off its site may be false too. Orbitals are Kohn–Sham ones at the supercell's one k-point, which misses the band edges, and count from that functional's own valence-band top with no correction for the cell's charge, so they aren't transition levels. The nearest atoms needn't all be bonded.", "host_band_edges_on_r²SCAN's_structure_with_the_mean_potentials_aligned": {"r²SCAN": {"valence_band_top_eV": 0.0, "conduction_band_bottom_eV": 1.37}, "HSE06": {"valence_band_top_eV": -0.25, "conduction_band_bottom_eV": 1.4}}, "host_static_permittivity_in_r²SCAN_principal_values": [10.5, 10.5, 10.5], "r²SCAN": {"moments_and_shares": "within VASP's atomic spheres", "by_charge": {"+2": {"nearest_atoms_Å": {"Al": [2.68, 2.68, 2.71, 2.71], "As": [2.85, 2.85, 2.85, 2.86, 2.9], "Sb": [2.86]}, "largest_move_of_a_host_atom_Å": 0.2, "the_cell's_moment_μB": 2, "moment_on_the_guest_μB": 1.45, "highest_filled_orbital": {"eV": 0.03, "percent_on_the_guest": 71}, "lowest_empty_orbital": {"eV": 0.78, "percent_on_the_guest": 79}}, "+1": {"nearest_atoms_Å": {"Al": [2.64, 2.64, 2.66, 2.68], "As": [2.86, 2.86, 2.87, 2.87, 2.87], "Sb": [2.94]}, "largest_move_of_a_host_atom_Å": 0.17, "the_cell's_moment_μB": 3, "moment_on_the_guest_μB": 1.85, "highest_filled_orbital": {"eV": 0.65, "percent_on_the_guest": 79}, "lowest_empty_orbital": {"eV": 1.75, "percent_on_the_guest": 11}}}}, "HSE06": {"moments_and_shares": "Hirshfeld's and Voronoi's, in our DFT code", "by_charge": {"+2": {"nearest_atoms_Å": {"Al": [2.69, 2.69, 2.73, 2.73], "As": [2.84, 2.84, 2.84, 2.84, 2.87], "Sb": [2.85]}, "largest_move_of_a_host_atom_Å": 0.22, "the_cell's_moment_μB": 2, "moment_on_the_guest_μB": 1.51, "highest_filled_orbital": {"eV": -0.2, "percent_on_the_guest": 18}, "lowest_empty_orbital": {"eV": 1.51, "percent_on_the_guest": 50}}, "+1": {"nearest_atoms_Å": {"Al": [2.65, 2.65, 2.67, 2.69], "As": [2.85, 2.85, 2.85, 2.86, 2.86], "Sb": [2.93]}, "largest_move_of_a_host_atom_Å": 0.18, "the_cell's_moment_μB": 3, "moment_on_the_guest_μB": 1.95, "highest_filled_orbital": {"eV": 0.52, "percent_on_the_guest": 55}, "lowest_empty_orbital": {"eV": 2.06, "percent_on_the_guest": 2}}}}, "DD-RSH-CAM": {"moments_and_shares": "Hirshfeld's and Voronoi's, in our DFT code", "by_charge": {"+2": {"nearest_atoms_Å": {"Al": [2.7, 2.7, 2.73, 2.73], "As": [2.84, 2.84, 2.84, 2.84, 2.87], "Sb": [2.86]}, "largest_move_of_a_host_atom_Å": 0.22, "the_cell's_moment_μB": 2, "moment_on_the_guest_μB": 1.56, "highest_filled_orbital": {"eV": -0.26, "percent_on_the_guest": 4}, "lowest_empty_orbital": {"eV": 1.9, "percent_on_the_guest": 38}}, "+1": {"nearest_atoms_Å": {"Al": [2.65, 2.65, 2.67, 2.69], "As": [2.85, 2.85, 2.85, 2.86, 2.86], "Sb": [2.93]}, "largest_move_of_a_host_atom_Å": 0.18, "the_cell's_moment_μB": 3, "moment_on_the_guest_μB": 1.98, "highest_filled_orbital": {"eV": 0.34, "percent_on_the_guest": 55}, "lowest_empty_orbital": {"eV": 2.18, "percent_on_the_guest": 1}}}}}, "structure": {"host": {"relaxed_in": "r²SCAN", "relaxed_by": "our DFT code", "cell": {"a": 11.485}, "sites": [["Al", "16e", 0.13, 0.13, 0.13], ["Al", "16e", 0.6246, 0.6246, 0.6246], ["Sb", "4a", 0, 0, 0], ["As", "4b", 0.5, 0.5, 0.5], ["As", "24g", 0.5005, 0.25, 0.25]], "starting_structure": "an ordered model of a disordered alloy, made by putting other elements into a structure from the Materials Project or the Crystallography Open Database and relaxing it with the learned potential PET-OMat"}, "defect_in_r²SCAN": {"supercell_vectors_Å": [[0.0, 11.485, 0.0], [-11.485, 0.0, 0.0], [0.0, 0.0, 11.485]], "the_16_nearest_atoms_from_the_guest_by_charge_Å": {"+2": [["Al", -1.52, 1.58, 1.53], ["Al", 1.53, 1.58, -1.53], ["Al", 1.63, -1.44, 1.62], ["Al", -1.62, -1.44, -1.63], ["As", -2.85, 0.02, 0.0], ["As", 0.0, 0.02, 2.85], ["As", 0.0, 0.02, -2.85], ["Sb", 0.0, -2.86, 0.0], ["As", 2.86, 0.02, 0.0], ["As", 0.0, 2.9, 0.0], ["Al", -4.24, 1.41, -1.52], ["Al", 1.52, 1.41, 4.24], ["Al", -1.52, 1.41, -4.25], ["Al", 4.25, 1.41, 1.52], ["Al", -4.32, -1.44, 1.45], ["Al", 1.45, -1.43, -4.32]], "+1": [["Al", 1.52, -1.53, 1.53], ["Al", -1.53, 1.52, 1.53], ["Al", 1.56, 1.56, -1.49], ["Al", -1.57, -1.57, -1.49], ["As", 2.86, -0.02, -0.02], ["As", -0.02, 2.86, -0.02], ["As", 0.0, 0.0, 2.87], ["As", 0.0, -2.87, -0.03], ["As", -2.87, 0.0, -0.03], ["Sb", -0.01, -0.01, -2.94], ["Al", 1.5, 4.24, 1.36], ["Al", 4.24, 1.5, 1.36], ["Al", -4.25, -1.51, 1.36], ["Al", -1.51, -4.25, 1.36], ["Al", 1.44, 1.44, 4.28], ["Al", -1.45, -1.45, 4.29]]}}}, "notes": {"on all the methods": ["Charges from +4 to −2 were calculated, in a supercell of 64 atoms whose images lie 11.5 Å apart. There, at one mean-value k-point, away from Γ, VASP relaxed 156 defect structures with PBEsol, and then, with r²SCAN, the best at each charge that the defect held. A relaxation stops, often at its first step in the second functional, once it is predicted to gain under 4 meV more in the first or 8 meV in the second (16 after its first step), and that gain is counted. One that runs out of steps may have up to 50 meV left. The size correction (after Kumagai and Oba) uses a static permittivity of 10.5. Of the structures in PBEsol, 96 began from random places, at charges of +4, +3, +2 and +1. An earlier best structure at each such charge was also relaxed further in PBEsol, towards a tolerance of 0.2 meV. Where PBEsol left other forms near the best there, the lowest few were relaxed in r²SCAN too. Last, four in PBEsol began from the best structure of a nearby charge. That stage, with its finds carried to nearby charges, lowered the first supercell's own state by 0.06 eV at +2.", "Only its likeliest places and some random ones were calculated, so a lower one may have been missed.", "A guest that takes a host atom's site, and leaves that atom between the others, can count as this defect too, but the search often misses such forms. The values aren't compared with those of the two as separate defects, which may cost less.", "Only the nearest neighbours are listed, so longer bonds may be left out.", "Every value leaves out spin–orbit coupling, which in r²SCAN narrows the host's gap by 0.13 eV (9%).", "The host was relaxed with its symmetry kept. On a coarser k-mesh that both codes took, VASP's gap with the supercell's PAW files differs from our DFT code's in HSE06 by +0.020 eV (+1.2%), and in DD-RSH-CAM by +0.085 eV (+4.8%). The conduction-band bottom is set by our DFT code's gap, so depths below it from VASP's cells would change by as much against VASP's own.", "DD-RSH-CAM's share of exact exchange comes from the electronic permittivity in r²SCAN, and wasn't made self-consistent. Fitted to the screening in the random-phase approximation on r²SCAN's bands, its inverse range is 1.18 Å⁻¹.", "The search can still miss a lower structure. In 91 settled defects of a random sample, twelve further random starting structures at each charge that they held lowered the least energy at some Fermi level by over 0.1 eV in 11, in r²SCAN's first supercell. The median of those falls was 0.4 eV (17% of the gap), and the largest 1.9 eV. Counting unstable charges too, 27 of 424 states fell by over 0.1 eV. This record's search had one more round than was tested there, and how often that still misses a structure wasn't measured.", "At a charge of +2, the search's last stage replaced its earlier state, for a gain of under 0.5 eV. That earlier state could still be the lower in a larger supercell or a hybrid.", "To scale any error here, 0.1 eV is 6% of this crystal's gap in HSE06. The tests and other runs of ours that the methods' notes cite mostly used earlier builds of the programs."], "on r²SCAN": ["Aligned by the mean electrostatic potential, HSE06's valence-band top lies 0.25 eV below r²SCAN's, and its conduction-band bottom 0.03 eV above r²SCAN's, whose gap is 1.37 eV with the supercell's settings. Unless it is said below, a deep level stays put while those edges move, so its depth changes by that edge's shift.", "With r²SCAN, VASP also relaxed the states that are stable or nearly so in a larger supercell, of 128 atoms whose images lie 16.2 Å apart, and corrected them likewise. That changed their energies by +0.15 eV at +3, +0.05 eV at +2 and +0.01 eV at +1. In that cell they and the perfect crystal were last relaxed with four k-points in place of one, which by itself changed their energies by up to 0.03 eV. The results include those changes, while the structures and the relaxation that follows a capture are the first cell's. Any other charge takes the change of the nearest one that was repeated. Counting from the valence-band top, the first cell alone gave (+2/+1) at 0.60 eV; (+1/0) not settled.", "The level (+1/0) isn't given: a further electron may well be held like the one before it, but this method can't show how deeply. It isn't known whether the defect can turn negative.", "At a charge of +2, with two unpaired electrons and 92% of the atoms' spin on one Ti, it has 4 Al at 2.68 to 2.71 Å, 5 As at 2.85 to 2.90 Å and 1 Sb at 2.86 Å. At a charge of +1, with three unpaired electrons and 90% of the atoms' spin on one Ti, it has 4 Al at 2.64 to 2.68 Å, 5 As at 2.86 Å and 1 Sb at 2.94 Å.", "At a charge of +4 it or the atoms near it can rearrange, but the best such structure that was found misses being stable by 0.45 eV where it comes nearest: it has 3 As at 2.47 Å and 1 Sb at 2.60 Å.", "These energies put the crystal 20 meV per atom above its competing phases of other formulas, which is within the functional's error, so it is taken as level with them, which narrows the chemical potentials' range or fixes them. From its element at 0 K, whatever else that would form, it costs 1.11 eV less.", "At a charge of +2 the defect can capture an electron from the conduction-band bottom, which frees 1.09 eV. The atoms then move, by 1.1 amu^½ Å in mass-weighted distance, and give 0.11 eV to phonons, so the emission peaks at 0.98 eV. Of that relaxation, 0.03 eV is the correction for the cell's size, mostly for the ions' polarisation beyond it. The motion and its forces are only those within the cell. They relax too little within the cell for the phonons' energy to be told from noise, but by a classical estimate the band is 0.18 eV wide at half its height at 300 K. As it came, that energy is 41 meV, for a Huang–Rhys factor of 2.7, which is only for information. The two states' parabolas cross 2.2 eV up, which is the classical barrier to capture without light. Any error in HSE06's gap passes into these energies. This isn't the light of a transition within Ti's own d or f shells, which wasn't calculated. With so little relaxation the barrier can't be told from noise either. In our tests of an earlier version of this method in GaN, emission peaks were 0.15 to 0.9 eV too low, or 4 to 26% of its gap.", "Where Ti has a partly filled d or f shell, its levels are less sure, since r²SCAN misplaces such a shell.", "These further numbers aren't settled. A state at a charge of 0 isn't counted, since some of the charge is in a band. If it is counted, then by r²SCAN's own states, at +4, +3, +2, +1, 0, −1 and −2, (+1/0) lies 0.18 eV inside the conduction band. A carrier in a wide orbital is counted from its band edge there, and moves with it from r²SCAN to HSE06. The energy of so spread an electron depends on the cell. At its one k-point, the perfect crystal's lowest empty level lies 0.45 eV above the conduction-band bottom.", "These numbers aren't settled, and are only for information. With the Fermi level at the valence-band top, the formation energy came out at 2.92 eV or less at a charge of 0. A bound isn't a run's energy, but that of the next charge with a weakly bound carrier added.", "The size correction reaches 2.7 eV in the first supercell, so the energy at a charge of +4 and +3 is less sure.", "The chemical potentials rest on energies at 0 K in r²SCAN, by our DFT code, of the elements, the host and any competing phases, each relaxed within its symmetry and searched for lower magnetic states in small cells. Those phases were picked from lists of known and predicted crystals by earlier calculations and learned potentials' estimates, so one may have been missed. Unmeasured cells that seem to be only the host with a little of the guest weren't counted."], "on HSE06": ["Our DFT code then relaxed the perfect cell and five of the defect's structures in HSE06, on the same lattice. The perfect cell's atoms moved by up to 0.01 Å, which gained 0.00 eV, and the defect's structures were given the same moves beforehand. The valence-band top and the gap of 1.66 eV are HSE06's by our DFT code for the crystal's own cell, whose atoms were relaxed likewise, but on a k-mesh and with its symmetry kept. That widened the gap by 0.01 eV.", "At each structure's end our DFT code searched for a lower electronic state, with the net spin free. The atoms were held in that search, so it can miss a state that is lower only once they have moved. For the states that count it found none more than 0.03 eV lower.", "With r²SCAN, VASP also relaxed the states that are stable or nearly so in a larger supercell, of 128 atoms whose images lie 16.2 Å apart, and corrected them likewise. That changed their energies by +0.15 eV at +3, +0.05 eV at +2 and +0.01 eV at +1. In that cell they and the perfect crystal were last relaxed with four k-points in place of one, which by itself changed their energies by up to 0.03 eV. HSE06 wasn't run in that cell, and its energies at those charges are given the same changes. Any other charge takes the change of the nearest one that was repeated.", "As the Fermi level rises through the gap, the defect's charge goes from +2 to +1, then 0. (+2/+1) lies 0.59 eV above the valence-band top and 1.07 eV below the conduction-band bottom. (+1/0) isn't settled: at a charge of 0, a further electron may well be held like the one before it, but this method can't show by how much. It isn't known whether the defect can turn negative.", "Counting from the valence-band top, the study from r²SCAN's energies, in HSE06's gap of 1.65 eV on r²SCAN's structure, has (+2/+1) at 0.56 eV; (+1/0) not settled.", "At a charge of +2, with two unpaired electrons and 75% of the atoms' spin on one Ti, it has 4 Al at 2.69 to 2.73 Å, 5 As at 2.84 to 2.87 Å and 1 Sb at 2.85 Å. At a charge of +1, with three unpaired electrons and 65% of the atoms' spin on one Ti, it has 4 Al at 2.65 to 2.69 Å, 5 As at 2.85 Å and 1 Sb at 2.93 Å.", "In HSE06 some of the charge is in a band at a charge of 0, so that state is left out.", "The defect's own relaxation in HSE06 gained 0.02 eV at +4, 0.02 eV at +3, 0.02 eV at +2 and 0.02 eV at +1.", "At a charge of +2 the defect can capture an electron from the conduction-band bottom, which frees 1.07 eV. The atoms then move, by 1.2 amu^½ Å in mass-weighted distance, and give 0.13 eV to phonons, so the emission peaks at 0.94 eV. Of that relaxation, 0.04 eV is the correction for the cell's size, mostly for the ions' polarisation beyond it. The motion and its forces are only those within the cell. By the forces that set off that motion, the phonons' mean energy is 40 meV, and so the Huang–Rhys factor is 3.3. That makes the band 0.17 eV wide at half its height in the cold, and 0.21 eV at 300 K. The two states' parabolas cross 1.7 eV up, which is the classical barrier to capture without light. Any error in HSE06's gap passes into these energies. Stiff modes rule the phonons' mean energy, so the Huang–Rhys factor is a lower bound. This isn't the light of a transition within Ti's own d or f shells, which wasn't calculated. This hybrid's light, as it's calculated here, wasn't checked against measurement.", "Where Ti has a partly filled d or f shell, its levels are less sure, since its starting structures and spins come from semilocal functionals, and a hybrid too can misplace such a shell.", "These further numbers aren't settled. A state at a charge of 0 isn't counted, since some of the charge is in a band. If it is counted, then by HSE06's own states, at +4, +3, +2, +1 and 0, (+1/0) lies 0.12 eV inside the conduction band. The energy of so spread an electron depends on the cell. At its one k-point, the perfect crystal's lowest empty level lies 0.49 eV above the conduction-band bottom, and the electron gains up to 0.09 eV by exchange with itself."], "on DD-RSH-CAM": ["Our DFT code then relaxed the perfect cell and five of the defect's structures in DD-RSH-CAM, on the same lattice. The perfect cell's atoms moved by up to 0.01 Å, which gained 0.00 eV, and the defect's structures were given the same moves beforehand. The valence-band top and the gap of 1.78 eV are DD-RSH-CAM's by our DFT code for the crystal's own cell, whose atoms were relaxed likewise, but on a k-mesh and with its symmetry kept. That hardly changed the gap. DD-RSH-CAM's share of exact exchange falls from 100% at short range to 12% at long range, which is the inverse of the crystal's electronic permittivity, and is half way between at 0.4 Å.", "At each structure's end our DFT code searched for a lower electronic state, with the net spin free. The atoms were held in that search, so it can miss a state that is lower only once they have moved. For the states that count it found none more than 0.03 eV lower.", "With r²SCAN, VASP also relaxed the states that are stable or nearly so in a larger supercell, of 128 atoms whose images lie 16.2 Å apart, and corrected them likewise. That changed their energies by +0.15 eV at +3, +0.05 eV at +2 and +0.01 eV at +1. In that cell they and the perfect crystal were last relaxed with four k-points in place of one, which by itself changed their energies by up to 0.03 eV. DD-RSH-CAM wasn't run in that cell, and its energies at those charges are given the same changes. Any other charge takes the change of the nearest one that was repeated.", "As the Fermi level rises through the gap, the defect's charge goes from +2 to +1, then 0. (+2/+1) lies 0.78 eV above the valence-band top and 1.00 eV below the conduction-band bottom. (+1/0) isn't settled: at a charge of 0, a further electron may well be held like the one before it, but this method can't show by how much. It isn't known whether the defect can turn negative.", "Counting from the valence-band top, the study from r²SCAN's energies, in HSE06's gap of 1.7 eV, has (+2/+1) at 0.56 eV; (+1/0) not settled. That puts (+2/+1) 1.09 eV below HSE06's conduction-band bottom.", "At a charge of +2, with two unpaired electrons and 78% of the atoms' spin on one Ti, it has 4 Al at 2.70 to 2.73 Å, 5 As at 2.84 to 2.87 Å and 1 Sb at 2.86 Å. At a charge of +1, with three unpaired electrons and 66% of the atoms' spin on one Ti, it has 4 Al at 2.65 to 2.69 Å, 5 As at 2.85 Å and 1 Sb at 2.93 Å.", "In DD-RSH-CAM some of the charge is in a band at a charge of 0, so that state is left out.", "The defect's own relaxation in DD-RSH-CAM gained 0.02 eV at +4, 0.02 eV at +3, 0.03 eV at +2 and 0.02 eV at +1.", "At a charge of +2 the defect can capture an electron from the conduction-band bottom, which frees 1.00 eV. The atoms then move, by 1.2 amu^½ Å in mass-weighted distance, and give 0.14 eV to phonons, so the emission peaks at 0.87 eV. Of that relaxation, 0.04 eV is the correction for the cell's size, mostly for the ions' polarisation beyond it. The motion and its forces are only those within the cell. By the forces that set off that motion, the phonons' mean energy is 41 meV, and so the Huang–Rhys factor is 3.4. That makes the band 0.18 eV wide at half its height in the cold, and 0.22 eV at 300 K. The two states' parabolas cross 1.4 eV up, which is the classical barrier to capture without light. Any error in DD-RSH-CAM's gap passes into these energies. Stiff modes rule the phonons' mean energy, so the Huang–Rhys factor is a lower bound. This isn't the light of a transition within Ti's own d or f shells, which wasn't calculated. This hybrid's light, as it's calculated here, wasn't checked against measurement.", "Where Ti has a partly filled d or f shell, its levels are less sure, since its starting structures and spins come from semilocal functionals, and a hybrid too can misplace such a shell.", "These further numbers aren't settled. A state at a charge of 0 isn't counted, since some of the charge is in a band. If it is counted, then by DD-RSH-CAM's own states, at +4, +3, +2, +1 and 0, (+1/0) lies 0.02 eV inside the conduction band. The energy of so spread an electron depends on the cell. At its one k-point, the perfect crystal's lowest empty level lies 0.48 eV above the conduction-band bottom, and the electron gains up to 0.19 eV by exchange with itself."]}, "run_times": ["HSE06 single point, with a search for lower states, in our DFT code, 2 runs (64 to 65 atoms): 145 to 263 s each on 8 vCPUs (AMD EPYC, Intel Xeon).", "HSE06 relaxation, with a search for lower states, in our DFT code, 7 runs (64 to 65 atoms): 131 to 1,255 s each on 8 vCPUs (AMD EPYC, Intel Xeon).", "HSE06 band edges of the host in our DFT code, 2 runs (16 atoms): 30 to 36 s each on 16 vCPUs (Intel Xeon).", "HSE06 relaxation of the host's own cell in our DFT code (16 atoms): 30 s on 8 vCPUs (AMD EPYC).", "DD-RSH-CAM single point, with a search for lower states, in our DFT code, 2 runs (64 to 65 atoms): 316 to 589 s each on 8 vCPUs (Intel Xeon).", "DD-RSH-CAM relaxation, with a search for lower states, in our DFT code, 7 runs (64 to 65 atoms): 217 to 3,138 s each on 8 vCPUs (Intel Xeon).", "DD-RSH-CAM band edges of the host in our DFT code (16 atoms): 49 s on 16 vCPUs (Intel Xeon).", "DD-RSH-CAM relaxation of the host's own cell in our DFT code (16 atoms): 45 s on 8 vCPUs (AMD EPYC).", "HSE06 single point of a reference in our DFT code (2 atoms): 21 s on 8 vCPUs (AMD EPYC).", "r²SCAN single point, with a search for lower states, in our DFT code, 3 runs (64 to 65 atoms): 60 to 156 s each on 8 vCPUs (Intel Xeon).", "r²SCAN single point of a reference in our DFT code (2 atoms): 8 s on 8 vCPUs (AMD EPYC)."]}